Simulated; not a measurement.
{"formula": "B4C", "space_group": "Cm", "property": "point defect", "of": {"defect": "H on C's site", "site": ["C", "2a", 0.5729, 0, 0.9234]}, "method": {"name": "DD-RSH-CAM supercell at one k-point, with the atoms relaxed from where r²SCAN left them after a search in PBEsol, and corrected for its size, with r²SCAN's changes of energy in a larger supercell of 315 atoms", "program": "VASP 6.6.1, with our DFT code for the band gap and the permittivities, and pydefect 0.10.1 for the correction", "known_error": "This sort of defect wasn't checked systematically, but donors' levels deeper than 0.1 eV were 0.4 eV from measured ones on average, and anion vacancies' 0.2 eV; those tests had no larger supercell and no relaxation in the hybrid. This method failed a later check on impurities of many sorts, though it would have passed without the cases in Ge. It missed 6 of 24 measured levels, and we allowed at most a fifth. With each missed one put at a band edge, it was off by 19% of the gap on average, and a guess of mid-gap by 28%. That leaves out 82 more, which it hadn't settled or hadn't been run for. Of the 17 in hosts other than Ge it missed 3, and was off by 14%, against that guess's 25%."}, "notes": ["Only the nearest neighbours are listed, so longer bonds may be left out. An element's sites are numbered in the order in which the structure lists them.", "The remaining notes are on the crystal's structure and ground state.", "The gap in r²SCAN is typically 20 to 30% too narrow, by our tests."], "structure": {"cell": {"a": 8.753, "b": 5.594, "c": 5.045, "beta": 118.8}, "sites": [["B", "2a", 0, 0, 0], ["B", "2a", 0.1853, 0, 0.6569], ["B", "2a", 0.3835, 0, 0.6313], ["B", "2a", 0.694, 0, 0.8085], ["B", "4b", 0.0249, 0.1625, 0.324], ["B", "4b", 0.1327, 0.2567, 0.1186], ["B", "4b", 0.251, 0.2543, 0.5142], ["B", "4b", 0.3567, 0.161, 0.3041], ["C", "2a", 0.1965, 0, 0.9945], ["C", "2a", 0.5729, 0, 0.9234], ["C", "2a", 0.8176, 0, 0.701]], "relaxed_in": "r²SCAN", "starting_structure": "a calculated one from the Alexandria database"}, "values": {"host_band_gap_eV": 4.03, "stable_charges": [1, 0, -1], "transition_levels": [{"charges": "+1/0", "above_valence_band_eV": 0.55, "below_conduction_band_eV": 3.48}, {"charges": "0/-1", "above_valence_band_eV": 1.13, "below_conduction_band_eV": 2.89}], "capture_of_a_carrier": {"charge_before": 0, "captures": "electron", "zero_phonon_line_eV": 2.89, "relaxation_energy_eV": 0.6, "mean_phonon_energy_meV": 86, "huang_rhys_factor": 7.0, "classical_barrier_to_nonradiative_capture_eV": 2.18, "emission_peak_if_radiative_eV": 2.29, "emission_width_at_300_K_eV": 0.56}}, "ground_state": {"method": "r²SCAN", "program": "our DFT code", "energy_above_hull_meV_per_atom": 0, "magnetic_order": "none"}, "notes_on_the_results": {"notes": ["Charges from +1 to −1 were calculated, in a supercell of 120 atoms whose images lie 10.1 Å apart. There, at one mean-value k-point, away from Γ, VASP relaxed 56 defect structures with PBEsol, and then, with r²SCAN, the best at each charge that the defect held. A relaxation stops, often at its first step in the second functional, once it is predicted to gain under 4 meV more in the first or 8 meV in the second, and that gain is counted. One that runs out of steps may have up to 50 meV left. The size correction (after Kumagai and Oba) uses a static permittivity of 7.3 to 8.2 by axis. Each of three sites of C had its own search through the charges. The numbers here are for the site C2, on which the defect costs least in r²SCAN, to within 0.05 eV, at a charge of 0.", "VASP then relaxed the perfect cell and three of the defect's structures in DD-RSH-CAM, on the same lattice. The perfect cell's atoms hardly moved. The valence-band top is the perfect cell's highest level, moved by r²SCAN's step from its k-point to the true top. The gap of 4.03 eV is DD-RSH-CAM's by our DFT code on r²SCAN's structure, less the 0.01 eV by which relaxing narrowed it at the cell's k-point. DD-RSH-CAM's share of exact exchange falls from 100% at short range to 15% at long range, which is the inverse of the crystal's electronic permittivity, and is half way between at 0.3 Å.", "With r²SCAN, VASP also relaxed the states that are stable or nearly so in a larger supercell, of 315 atoms whose images lie 13.3 Å apart, and corrected them likewise. That changed their energies by +0.01 eV at +1, 0.00 eV at 0 and −0.03 eV at −1. DD-RSH-CAM wasn't run in that cell, and its energies at those charges are given the same changes.", "As the Fermi level rises through the gap, the defect's charge goes from +1 to 0, then −1. (+1/0) lies 0.55 eV above the valence-band top and 3.48 eV below the conduction-band bottom. (0/−1) lies 1.13 eV above the valence-band top and 2.89 eV below the conduction-band bottom.", "Counting from the valence-band top, the study from r²SCAN's energies, in HSE06's gap of 3.8 eV, has (+1/0) at 0.45 eV; (0/−1) at 1.12 eV. That puts (+1/0) 3.35 eV and (0/−1) 2.68 eV below HSE06's conduction-band bottom.", "At a charge of +1, it has 2 B at 1.26 to 1.39 Å, where C had 4 B at 1.44 to 1.61 Å (of which 2 B are now 1.89 to 2.48 Å away), and lies 0.9 Å off the site. At a charge of 0, with one unpaired electron and 64% of the atoms' spin on three B, it has 3 B at 1.31 to 1.65 Å, where C had 4 B at 1.44 to 1.61 Å (of which 1 B is now 2.52 Å away), and lies 0.9 Å off the site. At a charge of −1, it has 3 B at 1.25 to 1.58 Å, where C had 4 B at 1.44 to 1.61 Å (of which 1 B is now 2.53 Å away), and lies 0.9 Å off the site, and one B atom has moved 0.8 Å towards the defect's site.", "The defect's own relaxation in DD-RSH-CAM gained 0.04 eV at +1, 0.01 eV at 0 and 0.01 eV at −1.", "At a charge of 0 the defect can capture an electron from the conduction-band bottom, which frees 2.89 eV. The atoms then move, by 1.0 amu^½ Å in mass-weighted distance, and give 0.60 eV to phonons, so the emission peaks at 2.29 eV. Of that relaxation, 0.03 eV is the correction for the cell's size, mostly for the ions' polarisation beyond it. The motion and its forces are only those within the cell. By the forces that set off that motion, the phonons' mean energy is 86 meV, and so the Huang–Rhys factor is 7.0. That makes the band 0.54 eV wide at half its height in the cold, and 0.56 eV at 300 K. The two states' parabolas cross 2.2 eV up, which is the classical barrier to capture without light. Any error in DD-RSH-CAM's gap passes into these energies. Stiff modes rule the phonons' mean energy, so the Huang–Rhys factor is a lower bound. This hybrid's light wasn't checked against measurement.", "The levels on the other sites are only for information, and are from r²SCAN's energies in the first supercell, counted from HSE06's valence-band top. On C3 it costs 0.03 eV more in mid-gap, and has (+1/0) at 0.49 eV; (0/−1) at 1.08 eV. On C1 it costs 1.97 eV more in mid-gap, and has (+1/0) at 0.79 eV; (0/−1) at 1.58 eV; (−1/−2) at 2.60 eV; (−2/−3) at 3.29 eV.", "The functionals r²SCAN, HSE06 and DD-RSH-CAM agree that this defect can turn positive (a donor level) or negative (an acceptor level), and that it is stable at a charge of +1, 0 and −1. A level counts here however deep it is, and needn't dope the crystal. Of the levels that can be compared, (+1/0) differs most: r²SCAN, HSE06 and DD-RSH-CAM put it 12%, 11% and 14% of the way up their gaps, and differ by 3% of the gap. These results aren't independent: each hybrid starts from r²SCAN's structures and spins and tries no other charge, and r²SCAN takes HSE06's band edges."]}, "run_times": {"this_property": ["Our DFT code, r²SCAN DFPT permittivity and Born charges with their ground state (15 atoms, 80 k-points, further k-points of its own for the field's response): 8 s on 16 vCPUs (AMD EPYC).", "Our DFT code, RPA@r²SCAN dielectric matrix at one q-point with its ground state (15 atoms, 4 k-points, 972 empty bands, 150 eV screening cutoff): 7 s on 16 vCPUs (AMD EPYC).", "Our DFT code, DD-RSH-CAM single point (15 atoms, 60 k-points): 17 s on 16 vCPUs (AMD EPYC).", "Our DFT code, DD-RSH-CAM's screened stand-in single point with band energies (15 atoms, 60 k-points, bands at 4 k-points): 29 s on 16 vCPUs (AMD EPYC).", "Our DFT code, r²SCAN single point (15 atoms, 80 k-points): 5 s on 4 vCPUs (AMD EPYC).", "Our DFT code, HSE06 single point with band energies (15 atoms, 60 k-points, bands at 4 k-points): 23 s on 16 vCPUs (AMD EPYC).", "Our DFT code, r²SCAN single point with band energies (15 atoms, 180 k-points, bands at 4 k-points): 7 s on 4 vCPUs (AMD EPYC).", "Our DFT code, r²SCAN DFPT Γ-point phonons, permittivity and Born charges with their ground state (15 atoms, 80 k-points, further k-points of its own for the field's response): 17 s on 16 vCPUs (AMD EPYC).", "pydefect, finite-size charge corrections, 58 runs: 2 to 4 s each on 4 vCPUs, summing to 2.1 min.", "Its runs, timed or not, include those on the perfect crystal, and the semilocal search for the defect's structures."]}}